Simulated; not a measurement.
{"formula": "NiHfSnS3", "space_group": "Cmcm", "property": "refractive index and optical absorption", "method": {"name": "r²SCAN+rVV10 by independent particles, moved to HSE06's gap, without excitons, local fields, phonons or spin–orbit coupling", "program": "dft"}, "notes": ["The onsets share the error of HSE06's gap. In our tests on eight compounds of Cr, Fe, Co or Ni without moments, HSE06's gap was always wider than the measured one, by 0.5 to 2.3 eV, about as much as it lay above plain r²SCAN's."], "caution": "Some of these results are doubtful; see the notes after them.", "structure": {"cell": {"a": 3.604, "b": 13.356, "c": 9.694}, "sites": [["Ni", "4c", 0, 0.4327, 0.25], ["Hf", "4a", 0, 0, 0], ["Sn", "4c", 0, 0.784, 0.25], ["S", "4c", 0, 0.0501, 0.25], ["S", "8f", 0, 0.3668, 0.0359]], "relaxed_in": "r²SCAN+rVV10", "starting_structure": "a calculated one from the Alexandria database"}, "values": {"refractive_index_at_long_wavelengths": 3.75, "electronic_permittivity": 14.0, "refractive_index_at_589_nm": 4.68, "refractive_index_at_589_nm_by_polarisation": {"along a": 4.6, "along b": 4.22, "along c": 5.16}, "birefringence_at_long_wavelengths": 0.459, "birefringence_at_589_nm": 0.937, "abbe_number": null, "onset_of_direct_absorption_at_1_per_μm_eV": 0.55, "onset_above_band_gap_eV": 0.04, "onset_of_direct_absorption_at_10_per_μm_eV": 1.74, "direct_absorption_at_589_nm_per_μm": 24, "efficiency_of_an_ideal_solar_cell_0.5_μm_thick_by_direct_absorption_percent": 13.6}, "ground_state": {"method": "r²SCAN+rVV10", "program": "dft", "energy_above_hull_meV_per_atom": 101, "magnetic_order": "none"}, "notes_on_the_results": {"notes": ["The shift to HSE06's gap, of 0.35 eV, is probably set by d or f levels. It would then be false for the other transitions, and this spectrum far from the real one.", "Every transition is moved up by 0.35 eV, which makes the least direct gap 0.50 eV, as in HSE06. That is also its band gap.", "The transition across r²SCAN+rVV10's least direct gap, at Γ, is weak: its Kane energy 2|p|²/m is 0.24 eV, as a mean over polarisations (0.00 along a, 0.00 along b and 0.72 along c). The first transition at that point whose mean Kane energy is 1 eV or more lies 1.47 eV higher.", "Some polarisation reaches 1 per μm at 0.51 eV, and at 0.95 eV all of them do, a spread of 0.44 eV. By axis, it is first reached at 0.92 eV along a, 0.95 eV along b and 0.51 eV along c.", "Up to 8 eV, the mean ε₂, smoothed by 0.1 eV, has peaks of 16 at 2.4 eV and 11 at 5.7 eV.", "Light of 589 nm lies above the direct gap, so the index there is the real part of a complex one, which we haven't tested and which can change fast with the wavelength. The mean index doesn't rise from 656 nm to 486, where it is 4.56 and 4.01, so it has no Abbe number.", "Sunlight (AM1.5G) offers 66.6 mA/cm² above the band gap of 0.50 eV, of which a film 500 nm thick on a mirror, with no reflection at its front, absorbs 60.6. With only the radiative loss of a perfect absorber with that gap, a film's efficiency would be 13.6%. That is as uncertain as the absorption near the edge.", "The shift exceeds the gap that it corrects, so the strength of the absorption near the edge is uncertain. Local fields would lower the index and the absorption most for light polarised perpendicular to its layers. In our tests on four layered semiconductors, that index less the one within the layers was 0.2 to 0.6 too high, so a large birefringence may be half the real one, and a small one many times too small or of the wrong sign.", "The remaining notes are on the crystal's structure and ground state.", "In r²SCAN+rVV10, a gap as narrow as this crystal's is often half the real one, or less."], "on_the_method": {"known_error": "In our test on pyrite, in which so large a shift was set by d levels, this method put the edge of absorption over 1 eV too high."}}, "run_times": {"this_property": ["HSE06 single point with band energies, 2 runs (12 atoms, 80 k-points): 27 s (bands at 4 k-points) and 49 s (bands at 3 k-points) on 16 vCPUs.", "HSE06 single point (12 atoms, 80 k-points): 22 s on 16 vCPUs (AMD EPYC).", "r²SCAN+rVV10 single point with independent-particle optics (12 atoms, 144 k-points, 142 bands, k·p interpolation between the k-points): 81 s on 4 vCPUs (Intel Xeon).", "r²SCAN+rVV10 single point with independent-particle optics (12 atoms, 144 k-points, 1 k-point for the optics, 35 empty bands): 41 s on 4 vCPUs (Intel Xeon).", "Together these used 34 vCPU-minutes."]}}